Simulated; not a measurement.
{"formula": "Sr2ZnZrS5", "space_group": "Cmc2_1", "property": "Seebeck coefficient against doping and temperature", "of": {"carriers": "holes"}, "method": {"name": "Boltzmann equation at a constant relaxation time, on HSE06's bands with spin–orbit coupling, as our own script fitted them to its levels and r²SCAN's", "program": "The DFT code and BoltzTraP2 26.3.1", "known_error": "In our only tests with gaps over 1 eV in r²SCAN, on three oxides and TiCoSb, whose gaps reach 2.2 eV, it fell short of all 14 measured coefficients, typically by a third. Our checks add no k-points between the lines that a note describes, so a value can occasionally be off by several times what they show, above all where many bands cross near an edge, as in a supercell."}, "notes": ["Each mass is that of one parabolic band with as many holes and the same conductivity or Seebeck coefficient.", "The values without an axis are for grains of all orientations side by side.", "While one sign of carrier conducts, the coefficient depends on how the relaxation time changes with energy, and not on its length. The second set of values has scattering in proportion to the density of states, which in doped crystals missed measurements by more, nearly always falling short, and sometimes had the wrong sign.", "Doping only moves the Fermi level in the static crystal's bands, which is crude at 10²¹ per cm³. Phonon drag and polarons are left out, and whether the crystal can be so doped or so heated isn't calculated.", "The remaining notes are on the crystal's structure and ground state.", "The gap in r²SCAN is typically 20 to 30% too narrow, by our tests."], "values": {"net_doping_per_cm3": [1e+18, 1e+19, 1e+20, 1e+21], "seebeck_coefficient_microvolt_per_K": {"300 K": [485, 292, 135, 48], "600 K": [613, 416, 233, 95], "900 K": [688, 490, 298, 134]}, "seebeck_coefficient_with_scattering_by_density_of_states_microvolt_per_K": {"300 K": [415, 222, 63, null], "600 K": [518, 322, 138, 15], "900 K": [588, 390, 199, 47]}, "seebeck_coefficient_by_axis_microvolt_per_K": {"a": {"300 K": [517, 324, 166, 62], "600 K": [653, 456, 268, 116], "900 K": [723, 525, 331, 157]}, "b": {"300 K": [495, 301, 138, 27], "600 K": [605, 407, 220, 66], "900 K": [665, 467, 273, 101]}, "c": {"300 K": [465, 271, 111, null], "600 K": [584, 388, 206, null], "900 K": [660, 462, 272, null]}}, "conductivity_over_relaxation_time_1e18_per_ohm_m_s": {"300 K": [0.031, 0.31, 2.7, 17], "600 K": [0.024, 0.23, 2.2, 15], "900 K": [0.018, 0.18, 1.7, 13]}, "conductivity_over_relaxation_time_by_axis_1e18_per_ohm_m_s": {"a": {"300 K": [0.025, 0.25, 2.6, 25], "600 K": [0.025, 0.25, 2.5, 22], "900 K": [0.023, 0.23, 2.3, 20]}, "b": {"300 K": [0.019, 0.19, 1.7, 9.4], "600 K": [0.015, 0.14, 1.3, 7.8], "900 K": [0.01, 0.1, 0.97, 6.3]}, "c": {"300 K": [0.05, 0.48, 3.7, 18], "600 K": [0.031, 0.3, 2.7, null], "900 K": [0.021, 0.2, 1.9, null]}}, "undoped_seebeck_coefficient_microvolt_per_K": {"900 K": -439}, "undoped_seebeck_coefficient_with_scattering_by_density_of_states_microvolt_per_K": {"900 K": -648}, "undoped_seebeck_coefficient_by_axis_microvolt_per_K": {"a": {"900 K": -700}, "b": {"900 K": 976}, "c": {"900 K": null}}, "undoped_conductivity_over_relaxation_time_1e18_per_ohm_m_s": {"900 K": 0.00015}, "undoped_conductivity_over_relaxation_time_by_axis_1e18_per_ohm_m_s": {"a": {"900 K": 0.00032}, "b": {"900 K": 2.9e-05}, "c": {"900 K": 0.00012}}, "undoped_carriers_of_each_sign_per_cm3": {"900 K": 2600000000000000.0}, "fermi_level_below_the_valence_band_top_eV": {"300 K": [-0.08, -0.02, 0.07, 0.23], "600 K": [-0.23, -0.11, 0.02, 0.2], "900 K": [-0.42, -0.24, -0.06, 0.17]}, "conductivity_mass_in_electron_masses": {"300 K": [0.9, 0.92, 1.1, 1.6], "600 K": [1.2, 1.2, 1.3, 1.9], "900 K": [1.6, 1.6, 1.6, 2.2]}, "seebeck_mass_in_electron_masses": {"300 K": [0.94, 0.95, 1.1, 1.6], "600 K": [1.3, 1.3, 1.4, 1.7], "900 K": [1.5, 1.5, 1.5, 1.7]}, "highest_power_factor_over_relaxation_time_1e10_W_per_m_K2_s": {"300 K": 5.8, "600 K": 15, "900 K": 24}, "doping_at_that_power_factor_per_cm3": {"300 K": 4e+20, "600 K": 4e+20, "900 K": 7e+20}, "seebeck_coefficient_at_that_power_factor_microvolt_per_K": {"300 K": 84, "600 K": 137, "900 K": 158}, "with_a_coefficient_of_at_least_100_microvolt_per_K": {"highest_power_factor_over_relaxation_time_1e10_W_per_m_K2_s": {"300 K": 5.6}, "doping_at_that_power_factor_per_cm3": {"300 K": 2e+20}, "seebeck_coefficient_at_that_power_factor_microvolt_per_K": {"300 K": 100}}, "gap_of_these_bands_eV": 1.73}, "structure": {"cell": {"a": 3.896, "b": 17.251, "c": 12.275}, "sites": [["Sr", "4a", 0, 0.1079, 0], ["Sr", "4a", 0, 0.1251, 0.371], ["Zn", "4a", 0, 0.4451, 0.237], ["Zr", "4a", 0, 0.2106, 0.6656], ["S", "4a", 0, 0.0595, 0.6343], ["S", "4a", 0, 0.2851, 0.0246], ["S", "4a", 0, 0.3045, 0.3075], ["S", "4a", 0, 0.3546, 0.6798], ["S", "4a", 0, 0.4999, 0.4029]], "relaxed_in": "r²SCAN", "starting_structure": "a calculated one from the Alexandria database"}, "ground_state": {"method": "r²SCAN", "program": "dft", "energy_above_hull_meV_per_atom": 20, "magnetic_order": "none"}, "notes_on_the_results": {"notes": ["The bands are r²SCAN's, corrected by a fit to HSE06's own levels at 36 k-points. Near the edges the fit misses a point that is left out of it by about 4 meV, on average.", "The bands have a gap of 1.73 eV, against a gap of 1.20 eV in r²SCAN with spin–orbit coupling.", "The sums count the calculated bands' states within 1.2 eV of the band edges, with BoltzTraP2's limit on the Fermi function's argument (fd._FD_XMAX) set to 60. For the second set, our script finds the mean squared velocity at each energy in bins of 0.005 meV, on up to eight randomly shifted k-meshes.", "BoltzTraP2 interpolated the bands from 247 k-points that symmetry leaves distinct, and misses further points near the edges by about 1 meV. The crystal's lattice planes lie up to 12.3 Å apart, so each k-point near a band edge was put on a line of 12 across the zone, at right angles to those planes. As a check, the sums were repeated with lines of half as many, and with a Fourier series that is smoother from one line to the next, each time with other random shifts. That changes the given tables of Seebeck coefficients and conductivities by 5% or less, with a coefficient's size taken as at least 86 μV/K and at most 500. Any that it changes by over 5%, or doesn't give, is null, as is an axis's coefficient wherever its conductivity is. So is any mass or power factor that rests on one, or itself changes by over 10%, or whose best doping isn't settled.", "The undoped values hang on the gap, and the coefficient above all on the assumption that electrons and holes have the same relaxation time. At 900 K they hold only for a perfect crystal, since a real one's defects can outnumber so few carriers. At 300 and 600 K so few carriers cross the gap that they aren't given.", "The highest power factor is sought among the dopings of 10¹⁷ to 10²¹ per cm³ that give the coefficient the carriers' own sign, and leave the Fermi level within 0.5 eV of the gap. At 300 K its coefficient is under 100 μV/K in size, so the carriers' own conduction of heat would leave a poor thermoelectric."]}, "run_times": {"this_property": ["r²SCAN+SOC single point with band energies, 4 runs (18 atoms, 24 k-points): from 12 s (bands at 6 k-points) to 2.7 min (bands at 70 k-points) on 16 vCPUs, summing to 6.2 min.", "Gaussian-process model of a hybrid's correction to the bands, 3 runs: 1 to 2 s each on 4 vCPUs (Intel Xeon), summing to 5 s.", "HSE06+SOC single point with band energies, 2 runs (18 atoms, 10 k-points, light settings): 4.8 min (bands at 18 k-points) and 6.0 min (bands at 12 k-points) on 32 vCPUs (Intel Xeon).", "r²SCAN+SOC single point with band energies, 2 runs (18 atoms, 24 k-points, bands at 58 k-points): 91 s to 3.7 min each on 16 vCPUs (Intel Xeon).", "BoltzTraP2, band interpolation and Boltzmann transport, 3 runs (18 atoms, 24 bands): from 22 s to 26 s (both of those: 247 irreducible k-points) on 4 vCPUs (AMD EPYC), summing to 71 s.", "Together these used 8.9 vCPU-hours."]}}